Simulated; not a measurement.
{"formula": "AgAu3Zn2", "space_group": "Cmmm", "property": "surface energy and work function", "of": {"face": "(1 1 0)", "termination": "half a plane of Ag, with Au at 0.79 Å beneath it as cut"}, "method": {"name": "r²SCAN on a slab", "program": "dft", "known_error": "In our r²SCAN tests, work functions were 0.2 eV too low on average and up to 0.7 (37 faces of 16 crystals), and five elements' mean surface energies within 21% of measurement; compounds' are untested."}, "notes": ["The surface stress is rough: in our test on one face of a metal, it went from 0.8 to 1.9 N/m with the mesh and the thickness.", "The cut leaves half of one plane on each side, and a face that ends in a whole plane can have very different values.", "The cut breaks 17.9 Ag–Au (2.77 to 2.92 Å), 17.9 Au–Zn (2.79 Å), 8.9 Ag–Zn (3.17 Å) and 4.5 Au–Au (3.00 Å) bonds per nm², for the two new faces together.", "The slab is bare and stoichiometric. A learned potential (PET-OMat) chose its cut and starting positions, from which r²SCAN relaxed it, with its middle held. A reconstruction may have been missed, and no other thickness was tried.", "The values leave out spin–orbit coupling."], "caution": "Some of these results are doubtful; see the notes after them.", "structure": {"cell": {"a": 4.61, "b": 13.73, "c": 3.087}, "sites": [["Ag", "2a", 0, 0, 0], ["Au", "2c", 0.5, 0, 0.5], ["Au", "4j", 0, 0.1803, 0.5], ["Zn", "4i", 0, 0.3418, 0]], "relaxed_in": "r²SCAN", "starting_structure": "a calculated one from the Alexandria database", "slab": {"atoms": 48, "thickness_A": 17.5, "surface_cell": {"a": 3.09, "b": 14.48, "gamma": 90.0}}}, "values": {"surface_energy_J_per_m2": 0.94, "work_function_eV": 4.5, "tensile_surface_stress_averaged_over_directions_N_per_m": 1.3, "outer_atoms_move_out_from_slab_middle_A": {"Ag": -0.2}}, "ground_state": {"method": "r²SCAN", "program": "dft", "energy_above_hull_meV_per_atom": 19, "magnetic_order": "none"}, "notes_on_the_results": {"notes": ["Relaxed in a learned potential, the crystal itself gains a little by distorting, which may have lowered this surface energy by up to 0.04 J/m².", "Another cut of this face gives 0.95 J/m², as the mean of its two sides."]}, "run_times": {"this_property": ["The learned potential PET-OMat, first guess at the structure, which DFT may not use (6 atoms): 11 s on 4 vCPUs (Intel Xeon).", "The learned potential PET-OMat, screening and relaxations of candidate slabs, 3 runs (at most 112 atoms): from 35 s (1 face) to 3.5 min (13 faces) on 16 vCPUs (Intel Xeon), summing to 4.8 min.", "r²SCAN relaxation in a fixed cell, 5 runs (cell with vacuum, 4 steps): from 11 s (12 atoms, 96 k-points) to 60 s (48 atoms, 36 k-points) on 16 vCPUs (AMD EPYC), summing to 2.5 min.", "r²SCAN single point, 7 runs: from 13 s (6 atoms, 2,088 k-points) to 95 s (48 atoms, 72 k-points, cell with vacuum) on 16 vCPUs, summing to 4.1 min.", "r²SCAN single point, 2 runs (12 atoms, 216 k-points, cell with vacuum): 66 to 80 s each on 4 vCPUs (Intel Xeon).", "Together these used 3.2 vCPU-hours.", "These runs were for 5 cuts of its faces together."]}}